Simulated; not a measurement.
{"reaction": "Fe(C2Me2)(CO)4 → Fe(CO)4 + butyne", "what": "Loss of C2Me2 from (2-butyne)tetracarbonyliron as a neutral molecule, in the gas", "ligands": {"C2Me2": "2-butyne", "CO": "carbonyl"}, "about": "Each species is calculated as one uncharged molecule in vacuum, in its lowest form found, whatever its form in a real solid, liquid or vapour. Molecules are chosen to fill series, and some have never been made.", "series": ["Loss of L from Fe(CO)4L as a neutral molecule, in the gas"], "method": {"program": "The DFT code, in Gaussian basis sets, with all electrons and scalar relativity (X2C).", "structures": "Shapes, conformers and spins were searched with the learned potential OrbMol-v2. The lowest few of each spin were then relaxed in PBE0-D3(BJ), which also gave the harmonic vibrations. That used x2c-TZVPPall on C and H, and the energies' basis on other atoms.", "energies": "Single points on those structures, each with a search for lower electronic states, in x2c-TZVPPall (quadruple zeta from K on) with added diffuse functions, and with no counterpoise correction. Open shells are unrestricted, and so is a singlet where that lowers it. Each species has the spin that is lowest in ωB97M-V, which is the main method. ωB97M(2) is a double hybrid. Its second-order term can fail badly for a partly filled d shell, above all in the first row.", "CCSD(T)": "On restricted Hartree–Fock orbitals, in x2c-TZVPPall, plus MP2's change on going to x2c-QZVPPall with added diffuse functions. Hf to Hg instead have cc-pwCVTZ-PP and cc-pwCVQZ-PP, with core potentials. The valence is correlated, with any shells just under it, and the rest is frozen. It isn't extrapolated to a complete basis.", "thermal_terms": "An ideal gas at 1 bar, of rigid rotors with PBE0-D3(BJ)'s unscaled harmonic vibrations. The entropy of modes under about 100 cm⁻¹ is damped by Grimme's formula. Only one conformer counts, so entropies and free energies of floppy molecules are rough. All the methods share these terms, and the spin–orbit shift.", "charges_and_bond_orders": "Intrinsic charges and spin populations come from the DFT code's own form of intrinsic atomic orbitals, and bond orders are Wiberg–Mayer indices in similar orbitals.", "spin_orbit_coupling": "Only degenerate radicals' first-order lowering is counted, from their PBE0 orbitals, or for a free atom from the DFT code's built-in PBE atom."}, "check_against_measurements": "On 25 measured binding enthalpies of neutral ligands (mostly CO on transition metals, and amines and ethers on group 13), ωB97M-V is off by a mean of 13 kJ/mol (12%), and misses the marks that were set beforehand. Its changes between like molecules are 52% off, and 23 of the 27 clear ones have the right sign. The other methods' mean errors are PBE0-D3(BJ) 14% (a miss), r²SCAN-D4 17% (a miss), ωB97M(2) 27% (a miss), CCSD(T) 9.9% on 18. CCSD(T)'s leaves out 2 cases with a free Cu atom or opposed spins, withheld by a rule made after this check showed that such values can be far off.", "check_of_the_search": "Of 139 random reactions that were searched again, with 2.5 times the effort and other random starts, 0 of 263 species and 2 of 32 saddles came out over 4 kJ/mol lower. The largest fall in a barrier was 41 kJ/mol (13%). The reaction enthalpies moved by a mean of 0.1 kJ/mol (0.04%). That leaves out 1 whose repeat hadn't ended.", "doubts": ["Some of these results are doubtful; see the notes after them."], "products_less_reactants": {"enthalpy_at_298_K_kJ_per_mol": {"ωB97M-V": 99.6, "PBE0-D3(BJ)": 103.9, "r²SCAN-D4": 122.6, "ωB97M(2)": 202.9, "CCSD(T)": 148.5}, "agreement": "The 5 values agree on its sign. They span 103 kJ/mol, or 104% of ωB97M-V's.", "its_parts_kJ_per_mol": {"ωB97M-V electronic energy": 107.8, "spin–orbit shift": 0.0, "PBE0-D3(BJ) zero-point energy": -11.1, "heating to 298 K": 2.8}, "PBE0-D3(BJ)_entropy_at_298_K_J_per_mol_K": 194, "ωB97M-V_Gibbs_energy_at_1_bar_kJ_per_mol": {"298 K": 42, "500 K": 2, "700 K": -38}, "D3(BJ)_dispersion's_part_of_PBE0's_value_kJ_per_mol": 19.7}, "the_broken_bond_in_PBE0-D3(BJ)": {"ligand": "C2Me2", "binds": "by 2 of its 2 possible donor atoms", "distances_Å": {"Fe–C": [2.084, 2.085]}, "sum_of_those_bonds'_orders": 0.71, "ligand's_intrinsic_charge_e": -0.15, "ligand's_Bader_charge_e": -0.1, "electronic_energy_to_part_the_unrelaxed_fragments_kJ_per_mol": 212, "their_relaxation_afterwards_kJ_per_mol": {"the rest": -38, "the ligand": -61}}, "ceilings_on_the_rate": {"method": "A rough ceiling, as no path was searched: the equilibrium constant, times the rate at which the two products would rejoin if every collision of hard spheres 5 Å across did so, and at most kT/h. A barrier to rejoining, a change of spin or the need to line up makes the real rate lower, perhaps by powers of ten. It's the forward rate alone, in the high-pressure limit, so a small molecule at a reactor's pressure can be far slower, and a surface far faster. The rates aren't checked against measurements, and an error of 10 kJ/mol changes one 8-fold at 300 °C. The methods share their entropies, whose error can be tenfold too, and isn't in the spread.", "200 °C": {"log10_of_the_rate_per_s": {"ωB97M-V": 9.0, "PBE0-D3(BJ)": 8.5, "r²SCAN-D4": 6.5, "ωB97M(2)": -2.4, "CCSD(T)": 3.6}, "spread_across_methods_in_powers_of_ten": 11.4, "in_ωB97M-V": {"set_by": "the products' parting", "ΔH_kJ_per_mol": 98, "log10_of_the_prefactor_of_exp(−ΔH/RT)_per_s": 19.9}}, "300 °C": {"log10_of_the_rate_per_s": {"ωB97M-V": 10.9, "PBE0-D3(BJ)": 10.5, "r²SCAN-D4": 8.8, "ωB97M(2)": 1.5, "CCSD(T)": 6.4}, "spread_across_methods_in_powers_of_ten": 9.4, "in_ωB97M-V": {"set_by": "the products' parting", "ΔH_kJ_per_mol": 97, "log10_of_the_prefactor_of_exp(−ΔH/RT)_per_s": 19.8}}, "400 °C": {"log10_of_the_rate_per_s": {"ωB97M-V": 12.2, "PBE0-D3(BJ)": 11.9, "r²SCAN-D4": 10.4, "ωB97M(2)": 4.2, "CCSD(T)": 8.4}, "spread_across_methods_in_powers_of_ten": 8.0, "in_ωB97M-V": {"set_by": "the products' parting", "ΔH_kJ_per_mol": 96, "log10_of_the_prefactor_of_exp(−ΔH/RT)_per_s": 19.7}}}, "species": [{"species": "Fe(C2Me2)(CO)4", "name": "(2-butyne)tetracarbonyliron", "formula": "C8H6FeO4", "spin": "singlet", "spins_tried": ["singlet", "triplet"], "starts_relaxed": {"by the learned potential": 29, "by DFT, until clearly higher": 2}, "in_PBE0-D3(BJ)": {"bonds_to_the_centre": [{"ligand": "C2Me2", "count": 1, "binds": "by 2 of its 2 possible donor atoms", "distances_Å": {"Fe–C": [2.084, 2.085]}, "sum_of_those_bonds'_orders": 0.71, "ligand's_intrinsic_charge_e": -0.15}, {"ligand": "CO", "count": 2, "distances_Å": {"Fe–C": 1.77}, "bond_order": 0.82, "relaxed_force_constant_N_per_m": 312, "ligand's_intrinsic_charge_e": -0.13}, {"ligand": "CO", "count": 2, "distances_Å": {"Fe–C": 1.798}, "bond_order": 0.75, "relaxed_force_constant_N_per_m": 261, "ligand's_intrinsic_charge_e": -0.07}], "angles_degrees": {"C–Fe–C": [92, 93, 111, 170], "C–Fe–C2Me2": [85, 123, 126]}, "centre's_charge_e": {"intrinsic": 0.57, "Bader": 0.74}, "dipole_moment_D": 2.67, "highest_filled_level_eV": -6.67, "orbital_gap_eV": 5.91, "zero_point_energy_kJ_per_mol": 317.8, "entropy_at_298_K_J_per_mol_K": 507, "strongest_harmonic_infrared_bands_[cm⁻¹,km/mol]": [[635, 105], [677, 283], [2090, 1152], [2114, 1804], [2179, 193]], "atoms_Å": "Fe 0.000 0.000 0.000; C 1.261 -1.451 2.629; C 0.152 -0.817 1.912; C -1.017 -0.390 1.777; C -2.395 -0.126 2.199; H 0.951 -1.757 3.631; H 1.619 -2.332 2.092; H 2.106 -0.766 2.722; H -3.106 -0.619 1.533; H -2.614 0.943 2.167; H -2.566 -0.486 3.216; C 1.560 -0.195 -0.814; O 2.565 -0.322 -1.340; C -0.550 -1.636 -0.501; O -0.907 -2.683 -0.761; C 0.516 1.532 0.785; O 0.833 2.476 1.334; C -1.165 0.819 -1.052; O -1.923 1.348 -1.721"}}, {"species": "Fe(CO)4", "name": "tetracarbonyliron", "formula": "C4FeO4", "spin": "triplet", "⟨S²⟩_in_ωB97M-V": 2.028, "spins_tried": ["singlet", "triplet"], "electronic_energies_of_other_low_spins_over_this_one_kJ_per_mol": {"singlet": {"ωB97M-V": 43.4, "PBE0-D3(BJ)": 39.7, "r²SCAN-D4": 29.1, "ωB97M(2)": -34.8}}, "starts_relaxed": {"by the learned potential": 34, "by DFT, until clearly higher": 4}, "in_PBE0-D3(BJ)": {"bonds_to_the_centre": [{"ligand": "CO", "count": 2, "distances_Å": {"Fe–C": 1.818}, "bond_order": 0.77, "relaxed_force_constant_N_per_m": 229, "ligand's_intrinsic_charge_e": -0.17}, {"ligand": "CO", "count": 2, "distances_Å": {"Fe–C": 1.844}, "bond_order": 0.74, "relaxed_force_constant_N_per_m": 212, "ligand's_intrinsic_charge_e": -0.13}], "angles_degrees": {"C–Fe–C": [97, 99, 151]}, "centre's_charge_e": {"intrinsic": 0.59, "Bader": 0.76}, "centre's_intrinsic_spin_population": 1.63, "dipole_moment_D": 1.11, "highest_filled_level_eV": -6.86, "orbital_gap_eV": 3.75, "zero_point_energy_kJ_per_mol": 85.5, "entropy_at_298_K_J_per_mol_K": 413, "strongest_harmonic_infrared_bands_[cm⁻¹,km/mol]": [[439, 44], [526, 64], [559, 83], [2094, 1078], [2106, 2734]], "atoms_Å": "Fe 0.000 0.000 0.000; C 0.174 -1.719 -0.566; O 0.274 -2.796 -0.920; C -1.809 0.006 0.181; O -2.941 0.002 0.293; C 0.143 0.866 -1.621; O 0.186 1.359 -2.643; C 0.480 -0.215 1.768; O 0.734 -0.396 2.859"}}, {"species": "butyne", "name": "2-butyne", "formula": "C4H6", "smiles": "CC#CC", "spin": "singlet"}], "notes_on_the_results": {"doubts": ["ωB97M-V's reaction energy is 49 kJ/mol below CCSD(T)'s 157 (both electronic), so the main value is unsure.", "The reaction energy by ωB97M(2) lies 80 kJ/mol outside the range of ωB97M-V, PBE0-D3(BJ) and r²SCAN-D4. Either side may be wrong, as where one determinant describes a species badly.", "The methods disagree on the spin of Fe(CO)4: the singlet is lower in ωB97M(2). Every value is for the triplet.", "CCSD(T) is unsure for Fe(CO)4, whose T1 diagnostic is 0.046."]}, "run_times": ["search over shapes, conformers and spins, with the learned potential OrbMol-v2, 3 runs (9 to 19 atoms): 20 to 158 s each on 4 vCPUs (AMD EPYC, Intel Xeon).", "PBE0-D3(BJ) relaxations and vibrations, in the DFT code (19 atoms): 1,159 s on 8 vCPUs (AMD EPYC).", "single points in four functionals, with PBE0's charges and bond orders, in the DFT code (19 atoms): 264 s on 8 vCPUs (AMD EPYC).", "PBE0-D3(BJ) relaxations and vibrations, in the DFT code, 2 runs (9 to 10 atoms): 13 to 2,330 s each on 4 vCPUs (AMD EPYC).", "single points in four functionals, with PBE0's charges and bond orders, in the DFT code, 3 runs (9 to 10 atoms): 22 to 347 s each on 4 vCPUs (AMD EPYC).", "CCSD(T) in a triple-zeta basis, and MP2 in a quadruple-zeta one, in the DFT code (19 atoms): 37 s on one H200.", "CCSD(T) in a triple-zeta basis, and MP2 in a quadruple-zeta one, in the DFT code (9 atoms): 1,869 s on 16 vCPUs (AMD EPYC).", "CCSD(T) in a triple-zeta basis, and MP2 in a quadruple-zeta one, in the DFT code (10 atoms): 13 s on 8 vCPUs (AMD EPYC).", "PBE0-D3(BJ) single points of the two unrelaxed fragments, in the DFT code (9 atoms): 17 s on 8 vCPUs (AMD EPYC)."]}